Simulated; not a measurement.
{"formula": "BaSrCa2Cu", "space_group": "P4/mmm", "property": "orbital make-up of the electronic states", "method": {"name": "r²SCAN, with Löwdin's projections of the states", "program": "our DFT code", "known_error": "In our tests on 61 crystals, our DFT code and VASP agreed within 0.05 eV on a centre and 1 point on a share nine times in ten, but another choice of orbitals often changes a share by 10 to 60% of itself, and typically moves a centre by 0.1 eV, or by 0.3 for an early metal's d and 0.7 for a metal's p."}, "notes": ["Our DFT code projects the states on free atoms' orbitals, made orthogonal by Löwdin's method, and our own script averages over energy, so counts and shares are approximate.", "The remaining notes are on the crystal's structure and ground state.", "r²SCAN can give a metal moments that are too large, or that the real one lacks, and can choose the wrong order."], "caution": "Some of these results are doubtful; see the notes after them.", "structure": {"cell": {"a": 5.906, "c": 6.111}, "sites": [["Ba", "1a", 0, 0, 0], ["Sr", "1c", 0.5, 0.5, 0], ["Ca", "2e", 0, 0.5, 0.5], ["Cu", "1d", 0.5, 0.5, 0.5]], "relaxed_in": "r²SCAN", "starting_structure": "a calculated one from the Alexandria database"}, "values": {"filled_shells": null, "shares_at_the_fermi_level_percent": null}, "ground_state": {"method": "r²SCAN", "program": "our DFT code", "energy_above_hull_meV_per_atom": 64, "magnetic_order": "ferromagnetic"}, "notes_on_the_results": {"notes": ["A run for this analysis departs from the ground state's: a moment differs by 0.16 μB. So one of the two isn't converged, or they are in different states. For that reason its figures, which follow, don't count as the crystal's values. Filled states per atom, of the shells that this analysis covers, with their centre, and in brackets their mean energies around the 10% and the 90% mark: Ba 5p, 6.0 electrons at −14.72 eV (−14.76 to −14.68); Cu 3d, 9.9 electrons at −3.04 eV (−3.11 to −2.99). Energies are from the Fermi level, and states are counted down to −12 eV, or −17 for Ba 5p. A shell may have gaps between its marks, and a little weight in a distant band can pull either one far out.", "A run for this analysis departs from the ground state's: a moment differs by 0.16 μB. So one of the two isn't converged, or they are in different states. For that reason its figures, which follow, don't count as the crystal's values. States at the Fermi level, per eV and per atom of each element: Ba 5d 1.323, Sr 4d 0.701, Ca 3d 0.400 and Cu 3d 0.027. So the states there are 37% Ba 5d, 20% Sr 4d, 22% Ca 3d, 1% Cu 3d and 21% in other orbitals. The d shells of Ba, Sr and Ca are wide enough to take in part of their neighbours' states, so their shares can be too high. All the states, of both spins, per eV and atom: 0.719 at the Fermi level. Below it they average 0.841 over 0.3 eV and 0.668 over 1.5 eV, and above it 1.056 and 1.327. Within 1.5 eV of the Fermi level, and averaged over about 0.1 eV, that density is highest (1.74) at +1.30 eV. It is lowest (0.39) at −1.45 eV."]}, "run_times": {"this_property": ["Our DFT code, r²SCAN single point with density of states, 8 runs (5 atoms, 11×11×11 k-mesh for the density of states, spin-polarised): from 21 s (6×6×6 k-mesh) to 71 s (9×9×9 k-mesh) on 16 vCPUs (AMD EPYC), summing to 5.7 min.", "Of these, the runs added for the analysis of the shells (methods run: r²SCAN) used 45 vCPU-minutes.", "Of these, the runs added for the analysis of the Fermi level (methods run: r²SCAN) used 46 vCPU-minutes.", "A calculation may also rest on runs that weren't added for it."]}}